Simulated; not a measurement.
{"formula": "H", "space_group": "P6_3/mmc", "property": "effective masses", "method": {"name": "r²SCAN+rVV10 without spin–orbit coupling or phonons, as the bare bands' conductivity masses, averaged over each edge's carriers at 300 K", "program": "The DFT code and BoltzTraP2 26.3.1"}, "notes": ["A carrier's mass is the harmonic mean over directions.", "The distance to the next band is the least at one k-point, among the states within 0.1 eV of the edge.", "Coordinates of k are in the reciprocal axes of the conventional cell.", "The remaining notes are on the crystal's structure and ground state.", "In a crystal of molecules, the gap in r²SCAN+rVV10 was typically 35 to 45% narrower than by G₀W₀ in our tests."], "caution": "Some of these results are doubtful; see the notes after them.", "values": {"electron_mass_mₑ": 0.79, "electron_masses_by_direction_mₑ": {"in the ab plane": 1.1, "along c": 0.51}, "electron_density_of_states_mass_mₑ": 0.84, "effective_density_of_conduction_states_at_300_K_per_cm3": 1.9e+19, "conduction_bottom_at": "Γ", "distance_to_the_next_conduction_band_eV": 4.7, "hole_mass_mₑ": 5.0, "hole_masses_by_direction_mₑ": {"in the ab plane": 11, "along c": 2.4}, "hole_density_of_states_mass_mₑ": 20, "effective_density_of_valence_states_at_300_K_per_cm3": 2.3e+21, "valence_top_at": "near k = (0.22, 0.17, 0)", "distance_to_the_next_valence_band_eV": 0.32}, "structure": {"cell": {"a": 3.393, "c": 5.283}, "sites": [["H", "4f", "1/3", "2/3", 0.1797]], "relaxed_in": "r²SCAN+rVV10", "starting_structure": "a calculated one from the Materials Project"}, "ground_state": {"method": "r²SCAN+rVV10", "program": "dft", "energy_above_hull_meV_per_atom": 0, "magnetic_order": "none"}, "notes_on_the_results": {"on_the_method": {"known_error": "We have no test on crystals of molecules or on bands as narrow as its holes', whose masses depend strongly on the functional, and whose real carriers often hop as small polarons."}}, "run_times": {"this_property": ["r²SCAN+rVV10 single point with band energies, 6 runs (4 atoms, 245 k-points): from 5 s (bands at 1 k-point) to 8 s (bands at 320 k-points) on 4 vCPUs (Intel Xeon), summing to 39 s.", "BoltzTraP2, band interpolation and Boltzmann transport (4 atoms, 3 bands, 396 irreducible k-points): 12 s on 4 vCPUs (AMD EPYC).", "Together these used 3.4 vCPU-minutes."]}}